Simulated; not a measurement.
{"formula": "AgSbSCl2", "space_group": "Cmcm", "property": "band gap", "method": {"name": "HSE06, without phonons or spin–orbit coupling, but for the values that name the coupling", "program": "dft", "known_error": "In our tests on 80 compounds of Cu or Ag, HSE06 missed the measured gap by 0.35 eV on average, and was usually too narrow."}, "notes": ["The change that spin–orbit coupling makes to the gap is from HSE06 made self-consistent with it.", "Coordinates of k are in the reciprocal axes of the conventional cell."], "structure": {"cell": {"a": 3.884, "b": 13.922, "c": 8.662}, "sites": [["Ag", "4a", 0, 0, 0], ["Sb", "4c", 0, 0.2976, 0.25], ["S", "4c", 0, 0.9184, 0.25], ["Cl", "8f", 0, 0.3452, 0.5543]], "relaxed_in": "r²SCAN+rVV10", "starting_structure": "a calculated one from the Alexandria database"}, "values": {"band_gap_eV": 1.71, "gap_type": "direct", "valence_top_at": "zone-boundary point k = (0, 1, 0)", "conduction_bottom_at": "zone-boundary point k = (0, 1, 0)", "least_direct_gap_eV": 1.71, "band_gap_with_spin_orbit_eV": 1.66, "least_direct_gap_with_spin_orbit_eV": 1.66}, "ground_state": {"method": "r²SCAN+rVV10", "program": "dft", "energy_above_hull_meV_per_atom": 18, "band_gap_eV": 1.03, "band_gap_with_spin_orbit_eV": 0.99, "magnetic_order": "none"}, "run_times": {"this_property": ["HSE06 single point with band energies (10 atoms, 80 k-points, bands at 1 k-point): 22 s on 16 vCPUs (Intel Xeon).", "HSE06 single point (10 atoms, 20 k-points): 5 s on 16 vCPUs (AMD EPYC).", "HSE06+SOC single point (10 atoms, 20 k-points): 75 s on 16 vCPUs (Intel Xeon).", "Together these used 27 vCPU-minutes."]}}